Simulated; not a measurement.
{"formula": "MgMo2O7", "space_group": "P2_1", "property": "Seebeck coefficient against doping and temperature", "of": {"carriers": "electrons"}, "method": {"name": "Boltzmann equation at a constant relaxation time, on HSE06's bands with spin–orbit coupling, as our own script fitted them to its levels and r²SCAN's", "program": "The DFT code and BoltzTraP2 26.3.1", "known_error": "In our only tests with gaps over 1 eV in r²SCAN, on three oxides and TiCoSb, whose gaps reach 2.2 eV, it fell short of all 14 measured coefficients, typically by a third."}, "notes": ["BoltzTraP2 interpolated the bands from 40 k-points that symmetry leaves distinct, and misses further points near the edges by about 2 meV.", "Each mass is that of one parabolic band with as many electrons and the same conductivity or Seebeck coefficient.", "The values without an axis are for grains of all orientations side by side. In so low a symmetry the axes are the conductivity's principal ones, which are found anew at each doping and temperature.", "While one sign of carrier conducts, the coefficient depends on how the relaxation time changes with energy, and not on its length. The second set of values has scattering in proportion to the density of states, which in doped crystals missed measurements by more, nearly always falling short, and sometimes had the wrong sign.", "Doping only moves the Fermi level in the static crystal's bands, which is crude at 10²¹ per cm³. Phonon drag and polarons are left out, and whether the crystal can be so doped or so heated isn't calculated.", "The remaining notes are on the crystal's structure and ground state.", "In a wide-gap oxide of Ti, V, Nb, Ta, Mo or W, the gap in r²SCAN is typically 0 to 15% below the measured edge of absorption, by our tests."], "caution": "Some of these results are doubtful; see the notes after them.", "values": {"net_doping_per_cm3": [1e+18, 1e+19, 1e+20, 1e+21], "seebeck_coefficient_microvolt_per_K": {"300 K": [-702, -504, -307, -119], "600 K": [-778, -579, -381, -185], "900 K": [-816, -618, -420, -222]}, "seebeck_coefficient_with_scattering_by_density_of_states_microvolt_per_K": {"300 K": [-641, -443, -247, -62], "600 K": [-732, -534, -336, -141], "900 K": [-782, -584, -385, -189]}, "seebeck_coefficient_by_axis_microvolt_per_K": {"best conducting": {"300 K": [-693, -495, -297, -105], "600 K": [-762, -564, -365, -167], "900 K": [-800, -602, -404, -205]}, "second": {"300 K": [-724, -526, -329, -145], "600 K": [-803, -605, -406, -211], "900 K": [-838, -639, -441, -243]}, "third": {"300 K": [-702, -504, -307, -120], "600 K": [-782, -584, -386, -191], "900 K": [-822, -624, -425, -228]}}, "conductivity_over_relaxation_time_1e18_per_ohm_m_s": {"300 K": [0.0036, 0.036, 0.35, 2.6], "600 K": [0.0016, 0.016, 0.16, 1.4], "900 K": [0.001, 0.01, 0.1, 0.91]}, "conductivity_over_relaxation_time_by_axis_1e18_per_ohm_m_s": {"best conducting": {"300 K": [0.0066, 0.066, 0.64, 4.6], "600 K": [0.0027, 0.027, 0.27, 2.2], "900 K": [0.0016, 0.016, 0.15, 1.4]}, "second": {"300 K": [0.0028, 0.028, 0.27, 2.3], "600 K": [0.0016, 0.016, 0.15, 1.4], "900 K": [0.0011, 0.011, 0.11, 1.0]}, "third": {"300 K": [0.0014, 0.014, 0.13, 1.0], "600 K": [0.00064, 0.0064, 0.063, 0.54], "900 K": [0.00041, 0.0041, 0.041, 0.37]}}, "fermi_level_above_the_conduction_band_bottom_eV": {"300 K": [-0.16, -0.1, -0.04, 0.03], "600 K": [-0.38, -0.27, -0.15, -0.02], "900 K": [-0.63, -0.45, -0.27, -0.09]}, "conductivity_mass_in_electron_masses": {"300 K": [7.8, 7.8, 8.1, 11], "600 K": [17, 17, 17, 20], "900 K": [28, 28, 28, 31]}, "seebeck_mass_in_electron_masses": {"300 K": [5.0, 5.0, 5.0, 4.4], "600 K": [4.5, 4.5, 4.5, 4.2], "900 K": [4.1, 4.1, 4.0, 3.9]}, "highest_power_factor_over_relaxation_time_1e10_W_per_m_K2_s": {"300 K": 4.6, "600 K": 4.7, "900 K": 4.5}, "doping_at_that_power_factor_per_cm3": {"300 K": 4e+20, "600 K": 9e+20, "900 K": 1e+21}, "seebeck_coefficient_at_that_power_factor_microvolt_per_K": {"300 K": -189, "600 K": -198, "900 K": -222}, "gap_of_these_bands_eV": 5.11}, "structure": {"cell": {"a": 6.824, "b": 6.564, "c": 7.281, "beta": 102.82}, "sites": [["Mg", "2a", 0.03, 0, 0.1012], ["Mo", "2a", 0.0915, 0.4927, 0.3444], ["Mo", "2a", 0.4431, 0.4013, 0.7664], ["O", "2a", 0.0199, 0.3087, 0.1625], ["O", "2a", 0.0788, 0.7163, 0.2144], ["O", "2a", 0.0777, 1.0094, 0.5148], ["O", "2a", 0.2562, 0.4794, 0.8806], ["O", "2a", 0.3286, 0.0278, 0.1458], ["O", "2a", 0.342, 0.454, 0.5043], ["O", "2a", 0.4769, 0.1467, 0.7914]], "relaxed_in": "r²SCAN", "starting_structure": "a calculated one from the Alexandria database"}, "ground_state": {"method": "r²SCAN", "program": "dft", "energy_above_hull_meV_per_atom": 100, "magnetic_order": "none"}, "notes_on_the_results": {"notes": ["The electrons are so heavy that they may hop rather than move in bands, which the calculation assumes.", "The bands are r²SCAN's, corrected by a fit to HSE06's own levels at 38 k-points. Near the edges the fit misses a point that is left out of it by about 2 meV, on average.", "The bands have a gap of 5.11 eV, against a gap of 4.03 eV in r²SCAN with spin–orbit coupling.", "Within 0.3 eV of their bottom, the conduction bands have minima at the zone-boundary point k = (0.5, 0, 0) (one valley), at the zone-boundary point k = (0, 0, 0.5) (one valley, 0.10 eV higher), at the zone-boundary point k = (0.5, 0.5, 0) (one valley, 0.11 eV higher), at a point near k = (0.08, 0, −0.22) (one valley, in one spin–orbit branch, 0.18 eV higher) and further off at other points. Here k is in the reciprocal axes of the conventional cell. Valleys with a barrier of under 15 meV between them count as one. Where the coupling parts the spins, a valley that is named for a point may lie beside it.", "The highest power factor is sought among the dopings of 10¹⁷ to 10²¹ per cm³ that give the coefficient the carriers' own sign, and leave the Fermi level within 0.5 eV of the gap. At 900 K it is still rising at one of those limits.", "The remaining notes are on the crystal's structure and ground state.", "The crystal's relaxation moved far from the starting structure.", "Another structure of this formula, a measured one (COD 2106441) in space group P2_1/c, lies 94 meV per atom below the crystal."]}, "run_times": {"this_property": ["r²SCAN+SOC single point with band energies, 4 runs (20 atoms, 30 k-points): from 15 s (bands at 4 k-points) to 41 s (bands at 40 k-points) on 16 vCPUs (AMD EPYC), summing to 2.0 min.", "Gaussian-process model of a hybrid's correction to the bands, 3 runs: 1 to 2 s each on 4 vCPUs (AMD EPYC), summing to 5 s.", "HSE06+SOC single point with band energies, 3 runs (20 atoms, 18 k-points, light settings): from 96 s (bands at 9 k-points) to 2.6 min (bands at 12 k-points) on 32 vCPUs (AMD EPYC), summing to 5.9 min.", "BoltzTraP2, band interpolation and Boltzmann transport (20 atoms, 44 bands, 40 irreducible k-points): 9 s on 4 vCPUs (AMD EPYC).", "BoltzTraP2, band interpolation and search for valleys (20 atoms, 44 bands, 40 irreducible k-points): 3 s on 4 vCPUs (AMD EPYC).", "Together these used 3.7 vCPU-hours."]}}